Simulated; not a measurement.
{"formula": "Sr2Co2O5", "space_group": "Pm", "property": "orbital make-up of the electronic states", "method": {"name": "r²SCAN+U (U = 2.3 eV on Co), with Löwdin's projections of the states", "program": "our DFT code", "known_error": "In our tests on eleven compounds of Cr to Ni, VASP's U, which acts on other orbitals than our DFT code's, gave the d states 1 to 9 points more of the valence edge, in one made the lowest empty state another band's, and moved the d states' centre up by up to 0.4 eV and the anion's p down by up to 0.6 in the five where those were compared, while another choice of orbitals often changes a share by 10 to 60% of itself."}, "notes": ["Our DFT code projects the states on free atoms' orbitals, made orthogonal by Löwdin's method, and our own script averages over energy, so counts and shares are approximate.", "A shell's centre is the mean energy of the middle 80% of its filled states, over all its element's atoms, and its marks are the means around their 10% and 90% points. Its count includes its share of the bonds, so a formally empty shell has one too.", "What a shell has below the lowest energy that is counted, as in the 2s bands of N, O and F, is left out, so its count can be short.", "Energies are from the Fermi level, and states are counted down to −12 eV. A shell may have gaps between its marks, so its centre is a mean and needn't be a level. Weight in a distant band can pull a mark far out, and the centre too.", "The U lowers the filled states of the shell that it acts on and raises the empty ones, so these figures depend on its size.", "Densities of states are of both spins, and are converged to about 5%, except beside narrow peaks and in dips. Those at the Fermi level are averaged over about 0.1 eV, so beside a steep edge they take in its tail.", "The rest of the states lies in shells that aren't named, such as most elements' outer s, or in no orbital, as between the atoms. Most metals' empty p shells aren't projected on, so their neighbours' counts and shares take in part of that weight.", "The empty d shell of Sr is projected on for the shares, and not for the counts.", "The d shell of Sr is wide enough to take in part of the neighbours' states, so its weight at the Fermi level can be too high.", "The remaining notes are on the crystal's structure and ground state.", "r²SCAN+U can choose the wrong magnetic order, or give one to a crystal that really has none.", "With a U, an order of the d orbitals can distort a crystal far more than it really does."], "caution": "The crystal's structure or ground state is in some doubt; see the notes after the results.", "values": {"filled_shells": {"Co 3d": {"electrons_per_atom": 7.0, "centre_eV": -4.1, "lower_mark_eV": -6.8, "upper_mark_eV": -1.0}, "O 2p": {"electrons_per_atom": 5.2, "centre_eV": -2.72, "lower_mark_eV": -5.2, "upper_mark_eV": -0.9}}, "states_at_the_fermi_level_per_eV_per_atom": 0.07, "mean_states_per_eV_per_atom_in_ranges_from_the_fermi_level": {"−1.5 to 0 eV": 0.64, "−0.3 to 0 eV": 0.18, "0 to 0.3 eV": 0.063, "0 to 1.5 eV": 0.12}, "shares_at_the_fermi_level_percent": {"O 2p": 51, "Co 3d": 39, "Sr 4d": 1, "the rest": 9}, "states_at_the_fermi_level_per_eV_per_atom_of_its_element": {"Sr 4d": 0.003, "Co 3d": 0.12, "O 2p": 0.064}}, "structure": {"cell": {"a": 5.369, "b": 16.111, "c": 5.511, "beta": 90.06}, "sites": [["Sr", "2c", 0, 0.1385, 0], ["Sr", "2c", 0.0017, 0.356, 0.9768], ["Sr", "2c", 0.4998, 0.1385, 0.478], ["Sr", "2c", 0.5034, 0.357, 0.4992], ["Co", "1a", 0.464, 0, 0.9261], ["Co", "1a", 0.964, 0, 0.5522], ["Co", "1b", 0.0506, 0.5, 0.4112], ["Co", "1b", 0.5422, 0.5, 0.0399], ["Co", "2c", 0.0018, 0.2427, 0.4885], ["Co", "2c", 0.5019, 0.2437, 0.9897], ["O", "1a", 0.1084, 0, 0.8714], ["O", "1a", 0.6087, 0, 0.6072], ["O", "1b", 0.385, 0.5, 0.358], ["O", "1b", 0.8968, 0.5, 0.1164], ["O", "2c", 0.0133, 0.107, 0.4536], ["O", "2c", 0.2501, 0.255, 0.2384], ["O", "2c", 0.2521, 0.2447, 0.7373], ["O", "2c", 0.4937, 0.3952, 0.9505], ["O", "2c", 0.5124, 0.1072, 0.024], ["O", "2c", 0.7512, 0.2547, 0.2413], ["O", "2c", 0.7528, 0.2442, 0.739], ["O", "2c", 0.9852, 0.4003, 0.5355]], "relaxed_in": "r²SCAN+U (U = 2.3 eV on Co)", "starting_structure": "a calculated one from the Open Quantum Materials Database"}, "ground_state": {"method": "r²SCAN+U", "program": "our DFT code", "energy_above_hull_meV_per_atom": 25, "magnetic_order": "ferrimagnetic", "kind_of_order_is_decided_in_this_method": false}, "notes_on_the_results": {"notes": ["Within 1.5 eV of the Fermi level the density of states, per eV and atom and averaged over about 0.1 eV, is highest (1.06) at −0.95 eV. Within 1.5 eV of the Fermi level it is lowest (0.047) at +0.90 eV.", "The remaining notes are on the crystal's structure and ground state.", "The crystal's relaxation began in space group Pnma with 36 atoms in the primitive cell, and didn't keep that symmetry.", "Another structure of this formula, one from the Materials Project in space group Pnma, lies 23 meV per atom below the crystal.", "The electrons with a U may settle in several states, and this is the lowest that a search found in this cell.", "The crystal comes out as a metal with its U, which suits insulators: a U favours moments, and an order of charges or orbitals that would open a gap can be missed."]}, "run_times": {"this_property": ["Our DFT code, r²SCAN+U single point with density of states, 2 runs (36 atoms, 147 k-points, 576-point k-mesh for the density of states, spin-polarised): 25 to 32 min each on 16 vCPUs (Intel Xeon).", "Of these, the runs added for the analysis of the shells (methods run: r²SCAN+U) used 6.7 vCPU-hours.", "Of these, the runs added for the analysis of the Fermi level (methods run: r²SCAN+U) used 8.5 vCPU-hours.", "A calculation may also rest on runs that weren't added for it."]}}